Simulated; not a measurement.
{"material": "Zr₃Au on InGaP₂(110)", "family": "metallic compounds on III–V and II–VI semiconductors", "design": {"semiconductor": "InGaP2", "face": "(110)", "contact": "Zr3Au"}, "name": "Zr₃Au on InGaP₂(110)", "semiconductor": "InGaP2", "semiconductor_face": "(110)", "contact": "Zr3Au", "contact_structure": "relaxed from COD 1510331", "contact_space_group": "Pm-3n", "spin": "none, so any magnetic order is left out", "terminating_element": null, "segregated_element": null, "method": "Periodic cells of alternating semiconductor and contact, each with two interfaces and its own orientation of the contact, which takes the strain. The learned potential PET-MAD chose each cell's endings and arrangement. Our DFT code then relaxed all but the semiconductor's middle in r²SCAN (with that build's own PAW datasets, at 480 eV). That build's own runs of the bulk crystals set its energies and levels against tables of the crystals' lattices, energies of formation and HSE06 band edges. Those tables and the comparison with measurements were made beforehand, with older builds of our DFT code. A barrier joins r²SCAN's Fermi level to the bulk's HSE06 band edges through the electrostatic potential in that middle, with spin–orbit coupling in the valence edge. It and the interface energy are means of the cell's two interfaces. The interface energy is against the bulk semiconductor and the strained contact, whose strain energy is the learned potential's, at the chemical potentials given, which are in the middle of any range that is left free, and against the pure element for any added atoms. That with no reservoir has each cell at the potentials that favour it least, of those that the two crystals allow with the difference between the two mixed elements held as given. A relaxation has settled once its forces are under 0.12 eV/Å and the next step promises under 0.03 eV, or once they are under 0.35 eV/Å and two steps have gained under 0.03 eV.", "check_against_measurements": {"summary": "This method failed its comparison with measurements on such contacts. Against 47 published barriers of cleanly laid contacts on III–V crystals, nearly all pure metals and two on an antimony-covered face, it was 0.30 eV off (root mean square), and 0.19 eV too low on average. The difference between two contacts on one crystal was 0.22 eV off, which is worse than the 0.17 eV of predicting none, though the difference between two semiconductors under one metal did beat that. These compounds, the ordered alloys and interface energies are unchecked. So these values are this method's, and aren't known to be a real contact's.", "properties": {}}, "notes": ["every interface is clean and at 0 K; the search lets the outer 3 to 4 Å of each crystal mix, which for a reactive metal can take up most or all of the contact, as that may be only 11 Å thick", "the search is short and can miss the lowest arrangement, and the barriers have no image lowering or band bending", "the k-mesh is shifted to leave out the zone's centre, so states at a band's very edge aren't sampled; a negative barrier means that the Fermi level lies in the band, and its size is rough", "VASP supplied the band edges' small steps from the k-mesh to the true extrema, and the spin–orbit shift", "the two mixed elements' chemical potentials differ as the energies of formation of InP and GaP do, or as nearly as the contact allows", "InGaP₂ is an ordered crystal, which stands for the alloy with equal parts"], "caution": "Some of these results are doubtful; see the notes after them.", "electron_barrier_eV": 0.42, "hole_barrier_eV": 1.32, "hse06_band_gap_eV": 1.73, "interface_energy_J_per_m2": null, "interface_energy_with_no_reservoir_J_per_m2": null, "values_are": "means over the cells", "cells_without_a_result": 0, "barrier_standard_error_eV": 0.15, "barrier_standard_error_is": "from the difference between a cell's two interfaces", "chemical_potentials_against_the_elements_eV": {"In": -0.35, "Ga": -0.64, "P": -0.35, "Zr": -0.26, "Au": -0.77}, "cells": [{"contact_face": "(110)", "contact_strains_percent": [3.7, 2.8], "area_angstrom2": 45.7, "formula": "Au6Ga13In12P31Zr20", "electron_barrier_eV": 0.42, "hole_barrier_eV": 1.32, "interface_energy_J_per_m2": null, "rough_electron_barriers_at_the_semiconductors_upper_and_lower_faces_from_the_field_in_its_middle_eV": [0.57, 0.26], "k_mesh": [6, 4, 1], "largest_force_eV_per_angstrom": 0.113, "relaxation_settled": true, "thickest_mixed_layer_angstrom": 2.1, "contact_atoms": 26, "contact_atoms_over_3.6_angstrom_from_the_semiconductors": 8, "structure_from_the_learned_potential": {"lattice_angstrom": [[0.0, 5.714, 0.0], [-8.004, 0.0, 0.0], [2.727, 1.693, 39.415]], "species": ["Zr", "Zr", "Au", "P", "Au", "P", "Zr", "Zr", "Zr", "Zr", "P", "P", "P", "P", "Ga", "Ga", "In", "In", "P", "P", "Ga", "P", "Ga", "P", "P", "In", "P", "In", "Ga", "P", "Ga", "P", "P", "In", "P", "In", "Ga", "P", "Ga", "P", "P", "In", "P", "In", "Ga", "P", "Ga", "P", "P", "P", "In", "In", "P", "P", "Ga", "Ga", "In", "In", "P", "P", "P", "P", "Zr", "Zr", "Zr", "Zr", "P", "Ga", "Au", "Au", "Zr", "Zr", "Zr", "Zr", "Zr", "Zr", "Au", "Au", "Zr", "Zr", "Zr", "Zr"], "cartesian_positions_angstrom": [[-1.612, 1.704, -15.667], [-3.824, 4.372, -14.946], [-0.969, 4.464, -14.91], [-6.384, 4.184, -14.605], [-4.116, 1.42, -14.268], [-8.028, 1.265, -13.706], [-1.926, 2.752, -12.52], [-6.029, 2.72, -12.556], [-6.14, 5.591, -12.507], [-1.901, 5.643, -12.371], [-3.985, 4.184, -11.923], [-0.007, 4.082, -11.434], [-2.002, 1.4, -10.152], [-5.976, 1.364, -10.165], [-3.992, 5.716, -9.966], [0.016, 5.787, -9.793], [-5.986, 2.834, -8.037], [-2.01, 2.853, -8.013], [-4.002, 4.397, -8.015], [0.011, 4.375, -7.929], [-4.002, 0.0, -6.003], [-6.003, 1.308, -6.003], [-0.0, 0.0, -6.003], [-2.001, 1.308, -6.003], [-4.002, 4.406, -4.002], [-6.003, 2.857, -4.002], [-0.0, 4.406, -4.002], [-2.001, 2.857, -4.002], [-4.002, 0.0, -2.001], [-6.003, 1.308, -2.001], [-0.0, 0.0, -2.001], [-2.001, 1.308, -2.001], [-4.002, 4.406, 0.0], [-6.003, 2.857, 0.0], [-0.0, 4.406, 0.0], [-2.001, 2.857, 0.0], [-4.002, 0.0, 2.001], [-6.003, 1.308, 2.001], [-0.0, 0.0, 2.001], [-2.001, 1.308, 2.001], [-4.002, 4.406, 4.002], [-6.003, 2.857, 4.002], [-0.0, 4.406, 4.002], [-2.001, 2.857, 4.002], [-4.002, 0.0, 6.003], [-6.003, 1.308, 6.003], [-0.0, 0.0, 6.003], [-2.001, 1.308, 6.003], [-4.004, 4.426, 8.034], [-0.002, 4.423, 8.039], [-2.005, 2.883, 7.96], [-6.004, 2.885, 7.961], [-2.012, 1.279, 9.933], [-6.006, 1.283, 9.936], [-8.01, 5.712, 10.07], [-4.012, 5.691, 10.078], [-2.006, 2.881, 11.812], [-6.014, 2.86, 11.833], [-4.01, 4.534, 12.166], [-8.007, 4.557, 12.172], [-1.928, 1.653, 14.031], [-6.124, 1.673, 14.079], [-1.911, 4.673, 14.345], [-6.098, 4.616, 14.359], [-4.003, 1.779, 15.527], [-0.053, 1.762, 15.782], [-3.977, 4.641, 15.946], [-7.983, 4.582, 16.441], [-2.111, 3.176, 17.455], [-6.064, 0.63, 17.47], [-5.346, 3.49, 17.934], [-2.855, 0.318, 18.065], [-0.137, 2.013, 19.153], [-0.092, 4.845, 19.326], [-5.119, 0.64, 20.052], [-3.171, 3.305, 20.084], [-2.118, 0.584, 21.088], [-6.091, 3.419, 20.968], [-7.268, 0.62, 21.961], [-1.191, 3.381, 22.131], [-3.964, 2.188, 23.313], [-4.111, 4.928, 22.557]]}, "structure_relaxed_in_r2scan": {"lattice_angstrom": [[0.0, 5.714, 0.0], [-8.004, 0.0, 0.0], [2.837, 1.919, 39.407]], "species": ["Zr", "Zr", "Au", "P", "Au", "P", "Zr", "Zr", "Zr", "Zr", "P", "P", "P", "P", "Ga", "Ga", "In", "In", "P", "P", "Ga", "P", "Ga", "P", "P", "In", "P", "In", "Ga", "P", "Ga", "P", "P", "In", "P", "In", "Ga", "P", "Ga", "P", "P", "In", "P", "In", "Ga", "P", "Ga", "P", "P", "P", "In", "In", "P", "P", "Ga", "Ga", "In", "In", "P", "P", "P", "P", "Zr", "Zr", "Zr", "Zr", "P", "Ga", "Au", "Au", "Zr", "Zr", "Zr", "Zr", "Zr", "Zr", "Au", "Au", "Zr", "Zr", "Zr", "Zr"], "cartesian_positions_angstrom": [[-1.684, 1.596, -15.706], [-3.903, 4.283, -14.982], [-1.047, 4.366, -14.99], [-6.434, 4.115, -14.568], [-4.062, 1.349, -14.189], [-7.967, 1.35, -13.803], [-1.872, 2.721, -12.526], [-6.071, 2.71, -12.497], [-6.131, 5.572, -12.539], [-1.857, 5.592, -12.474], [-3.968, 4.156, -11.907], [0.004, 4.09, -11.406], [-2.014, 1.394, -10.175], [-5.985, 1.333, -10.141], [-3.988, 5.692, -9.999], [-0.006, 5.779, -9.795], [-5.982, 2.84, -8.054], [-2.019, 2.83, -8.046], [-3.995, 4.4, -8.008], [-0.005, 4.368, -7.918], [-4.002, 0.0, -6.003], [-6.003, 1.308, -6.003], [0.0, 0.0, -6.003], [-2.001, 1.308, -6.003], [-4.002, 4.406, -4.002], [-6.003, 2.857, -4.002], [0.0, 4.406, -4.002], [-2.001, 2.857, -4.002], [-4.002, 0.0, -2.001], [-6.003, 1.308, -2.001], [0.0, 0.0, -2.001], [-2.001, 1.308, -2.001], [-4.002, 4.406, 0.0], [-6.003, 2.857, 0.0], [0.0, 4.406, 0.0], [-2.001, 2.857, 0.0], [-4.002, 0.0, 2.001], [-6.003, 1.308, 2.001], [0.0, 0.0, 2.001], [-2.001, 1.308, 2.001], [-4.002, 4.406, 4.002], [-6.003, 2.857, 4.002], [0.0, 4.406, 4.002], [-2.001, 2.857, 4.002], [-4.002, 0.0, 6.003], [-6.003, 1.308, 6.003], [0.0, 0.0, 6.003], [-2.001, 1.308, 6.003], [-3.999, 4.415, 8.025], [0.002, 4.419, 8.034], [-1.998, 2.874, 7.983], [-6.002, 2.875, 7.983], [-2.0, 1.275, 9.948], [-5.996, 1.274, 9.946], [-7.999, 5.693, 10.092], [-4.0, 5.678, 10.087], [-2.009, 2.872, 11.843], [-5.985, 2.844, 11.861], [-4.008, 4.528, 12.17], [-7.987, 4.524, 12.174], [-1.967, 1.697, 14.082], [-6.144, 1.663, 14.091], [-1.899, 4.756, 14.338], [-6.12, 4.72, 14.382], [-4.059, 1.7, 15.616], [-0.077, 1.846, 15.826], [-3.937, 4.601, 15.873], [-8.012, 4.698, 16.482], [-2.14, 3.175, 17.453], [-6.073, 0.82, 17.484], [-5.384, 3.731, 17.902], [-2.726, 0.288, 17.956], [-0.174, 2.11, 19.251], [-0.112, 4.912, 19.399], [-5.049, 0.699, 20.014], [-3.233, 3.446, 20.053], [-2.157, 0.651, 21.034], [-6.036, 3.488, 20.941], [-7.281, 0.737, 21.918], [-1.258, 3.444, 22.203], [-3.989, 2.233, 23.206], [-4.109, 5.044, 22.593]]}}], "notes_on_the_results": {"why_null": "Values of interface_energy_J_per_m2 and interface_energy_with_no_reservoir_J_per_m2 that aren't known to be sound are left out.", "notes": ["in cell 1 the two interfaces together are rich in the semiconductor's anions, as the search could choose among a face's endings and add atoms; a real contact with fewer to draw on could have another barrier", "in its cell the two crystals have mixed, so the interface isn't abrupt: the barrier there is that of the mixed layer found, and not of the contact's own crystal and face, and the interface energy includes the heat of that reaction, as far as this thin cell and short search let it go", "the search could add or remove atoms at the chemical potentials given, as if from a reservoir"]}, "run_times": ["structure search with the learned potential PET-MAD, 4 runs (82 to 184 atoms): 582 to 982 s each on 16 vCPUs (AMD EPYC).", "r²SCAN relaxation of a contact's cell in our DFT code (82 atoms): 60 s on 16 vCPUs (AMD EPYC).", "r²SCAN single point of a contact's cell in our DFT code (82 atoms): 82 s on 16 vCPUs (Intel Xeon).", "r²SCAN single point of the bulk semiconductor in our DFT code (4 atoms): 4 s on 16 vCPUs (AMD EPYC).", "r²SCAN single points of the bulk references in our DFT code, 6 runs (1 to 8 atoms): 4 to 11 s each on 8 vCPUs (AMD EPYC, Intel Xeon).", "r²SCAN single points of the bulk references in our DFT code (2 atoms): 6 s on 16 vCPUs (AMD EPYC)."]}